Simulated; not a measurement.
{"formula": "KHF2", "space_group": "I4/mcm", "property": "a first look at the phonon spectrum and its stability", "method": {"name": "harmonic phonons in a learned potential, starting from the crystal as relaxed in r²SCAN", "program": "the learned potential PET-MAD", "settings": {"potential": "PET-MAD"}, "run_in": "PET-MAD", "by_quantity": ["standard entropy: PET-MAD, harmonic, on a structure that the potential relaxed and DFT didn't, at 298 K", "heat capacity: PET-MAD, harmonic, at constant volume, on a structure that the potential relaxed and DFT didn't, at 298 K", "highest phonon at Γ without LO–TO splitting: PET-MAD, harmonic, on a structure that the potential relaxed and DFT didn't"], "in_general": "The potential, and not DFT, relaxes the crystal. Force constants come from moving each atom in a supercell. A potential has no electric fields or spins, so the LO–TO splitting is missing. In PET-MAD, 14 of 217 non-magnetic crystals known at room temperature have imaginary modes, and nine in ten of the stable ones' entropies lie within 8% of measured ones (CRC Handbook; Robie and Hemingway, 1995). The potential gives the forces, and no DFT is run. Our own scripts relax the crystal, and find the force constants and frequencies at the calculated wavevectors. phonopy interpolates, and the scripts sum over its modes."}, "notes": ["Harmonic phonons in the learned potential PET-MAD, which learned r²SCAN, from moving each atom in a supercell at least 13 Å across. The potential itself relaxed the crystal, to 13.26 Å³ per atom, and every value here is for that structure, which DFT didn't relax. The potential has no electric fields, so a polar insulator's LO–TO splitting is missing, and the top of its spectrum may be too low.", "Dispersion: every mode's frequency in cm⁻¹ along three lines from Γ, in the reciprocal axes of the conventional cell, up to the wave that doubles the primitive cell. A point with * is interpolated."], "structure": {"cell": {"a": 5.613, "c": 6.732}, "sites": [["K", "4a", 0, 0, 0.25], ["H", "4d", 0, 0.5, 0], ["F", "8h", 0.1434, 0.6434, 0]], "relaxed_in": "r²SCAN", "starting_structure": "a measured one from the Crystallography Open Database"}, "values": {"has_no_imaginary_phonon_by_a_learned_potential": true, "lowest_optical_phonon_at_Γ_(negative_if_imaginary)_by_a_learned_potential_in_cm⁻¹": 97, "highest_phonon_at_Γ_without_the_LO_shift_by_a_learned_potential_in_cm⁻¹": 1504, "lowest_phonon_among_the_waves_that_double_the_cell_(negative_if_imaginary)_by_a_learned_potential_in_cm⁻¹": 72, "most_imaginary_phonon_(negative_or_0_if_there_is_none)_by_a_learned_potential_in_cm⁻¹": 0, "top_of_the_phonon_spectrum_by_a_learned_potential_in_cm⁻¹": 1810, "mean_phonon_frequency_by_a_learned_potential_in_cm⁻¹": 489, "ratio_of_the_lowest_phonon_gap's_upper_edge_to_its_lower_(1_if_there_is_no_gap)_by_a_learned_potential": 2.56, "zero-point_energy_by_a_learned_potential_in_meV_per_atom": 90.9, "vibrational_entropy_at_298_K_by_a_learned_potential_in_J/(K·mol_of_atoms)": 24.8, "harmonic_heat_capacity_at_298_K_by_a_learned_potential_in_J/(K·mol_of_atoms)": 17.4}, "notes_on_the_results": {"notes": ["Stability: no mode is imaginary at the wavevectors that were calculated, and the interpolation finds none between them, though it can miss a weak instability to a uniform strain.", "At Γ the optical modes are at 97 (×2), 130, 141 (×2), 148, 154, 154 (×2), 169, 192 (×2), 214, 638, 650, 1228 (×2), 1233, 1284 and 1504 (×2) cm⁻¹. The whole spectrum's top is 1810 cm⁻¹.", "On the zone's boundary, where a wave doubles the cell, the lowest mode at each point is 72 cm⁻¹ at q = (1/2, 1/2, 0), 86 cm⁻¹ at q = (1/2, 0, 1/2) and 93 cm⁻¹ at q = (0, 0, 1). The softest has 53% of its kinetic energy on K and 47% on F, and moves the atoms mostly along c. F moves furthest. Here q is in the reciprocal axes of the conventional cell.", "Branches, with each element's share of their kinetic energy: 16 from 0 to 249 cm⁻¹ (62% F, 37% K); 2 from 638 to 650 cm⁻¹ (100% F); 4 from 1217 to 1284 cm⁻¹ (97% H); 2 from 1504 to 1810 cm⁻¹ (97% H). The widest gap between them spans 567 cm⁻¹. The lowest gap runs from 249 to 638 cm⁻¹, and the frequency of its upper edge is 2.56 times that of its lower edge.", "The mean frequency is 489 cm⁻¹. By element it is 131 for K, 1334 for H and 246 for F. At 298 K the root-mean-square displacement along one axis, averaged over all directions, is 0.132 Å for K, 0.162 Å for H and 0.146 Å for F.", "The zero-point energy is 90.9 meV per atom, and the vibrational free energy, with it, is 52 meV per atom at 298 K, −48 at 600 K and −231 at 1000 K. At 298 K the entropy is 24.8 and the heat capacity at constant volume 17.4 J/(K·mol of atoms), which is 70% of 3R. These leave out anharmonicity, thermal expansion and any part of the electrons or spins.", "Along (ζ, 0, 0), ζ = 0: 0 (×3), 97 (×2), 130, 141 (×2), 148, 154, 154 (×2), 169, 192 (×2), 214, 638, 650, 1228 (×2), 1233, 1284, 1504 (×2); ζ = 1/4*: 34, 55, 71, 97, 103, 128, 141, 150, 150, 151, 158, 160, 166, 192, 212, 215, 641, 647, 1234, 1240, 1249, 1283, 1552, 1648; ζ = 1/2: 64, 81, 98, 104, 118, 130, 135, 141, 142, 157, 158, 160, 169, 176, 204, 223, 644, 646, 1237, 1242, 1244, 1282, 1532, 1730; ζ = 3/4*: 86, 97, 99, 105, 118, 121, 127, 128, 132, 143, 158, 176, 181, 182, 202, 225, 640, 648, 1227, 1229, 1239, 1281, 1533, 1635; ζ = 1: 93 (×2), 106 (×2), 116, 117 (×2), 121, 132 (×2), 149, 187 (×2), 188, 207, 230, 638, 649, 1217 (×2), 1240, 1281, 1574 (×2).", "Along (ζ, ζ, 0), ζ = 0: as above; ζ = 1/8*: 24, 25, 62, 97, 100, 129, 136, 147, 153, 154, 156, 157, 168, 192, 210, 213, 639, 649, 1228, 1234, 1247, 1283, 1505, 1624; ζ = 1/4: 46, 47, 96, 105, 105, 125, 127, 143, 149, 152, 158, 164, 165, 191, 210, 231, 642, 648, 1229, 1235, 1246, 1282, 1507, 1793; ζ = 3/8*: 64, 66, 96, 104, 117, 121, 121, 139, 149, 154, 156, 164, 171, 192, 206, 222, 644, 646, 1230, 1232, 1236, 1282, 1509, 1787; ζ = 1/2: 72, 74, 95, 101, 111, 117, 119, 137, 154, 156, 165, 174, 181, 193, 193, 204, 646, 647, 1224, 1231, 1236, 1282, 1510, 1731.", "Along (0, 0, ζ), ζ = 0: as above; ζ = 1/4*: 28 (×2), 64, 98 (×2), 129, 139 (×2), 149, 151 (×2), 153, 192 (×2), 203, 212, 639, 650, 1226 (×2), 1247, 1277, 1515 (×2); ζ = 1/2: 55 (×2), 103 (×2), 109, 126, 135 (×2), 142 (×2), 143, 151, 190 (×2), 215, 244, 640, 650, 1223 (×2), 1261, 1272, 1541 (×2); ζ = 3/4*: 79 (×2), 107 (×2), 123, 126, 126 (×2), 134 (×2), 147, 150, 188 (×2), 225, 241, 639, 650, 1219 (×2), 1246, 1281, 1565 (×2); ζ = 1: 93 (×2), 106 (×2), 116, 117 (×2), 121, 132 (×2), 149, 187 (×2), 188, 207, 230, 638, 649, 1217 (×2), 1240, 1281, 1574 (×2)."]}, "run_times": {"this_calculation": ["The learned potential PET-MAD, relaxation, and finite-displacement phonons in a supercell (256 atoms, 48 displacements): 77 s on 4 vCPUs (AMD EPYC).", "phonopy, phonon spectrum and thermal properties from given force constants (8 atoms): 2 s on 4 vCPUs (Intel Xeon).", "phonopy, phonon dispersion from given force constants (8 atoms): 1 s on 4 vCPUs (Intel Xeon).", "Together these used 5.3 vCPU-minutes."]}}